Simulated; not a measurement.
{"formula": "InAlSb2", "space_group": "I-42d", "property": "point defect", "of": {"defect": "Si on Al's site"}, "method": {"name": "DD-RSH-CAM supercell at one k-point, with the atoms held where r²SCAN+rVV10 left them after a search in PBEsol, and corrected for its size", "program": "VASP 6.6.1, with our DFT code for the band gap and the permittivities, and pydefect 0.10.1 for the correction", "known_error": "Seventeen donors' levels were 0.19 eV from measured ones on average, but the six deeper than 0.1 eV were 0.4 off and the worst 1.7."}, "notes": ["Charges from +1 to −3 were calculated, in a supercell of 48 atoms whose images lie 11.8 Å apart. There, at one mean-value k-point, away from Γ, VASP relaxed 17 defect structures with PBEsol, and then, with r²SCAN+rVV10, the best at each charge that the defect held. A relaxation stops, often at its first step in the second functional, once it is predicted to gain under 4 meV more in the first or 8 meV in the second, and that gain is counted. One that runs out of steps may have up to 50 meV left. The size correction (after Kumagai and Oba) uses a static permittivity of 13.6 to 13.8 by axis.", "Only the nearest neighbours are listed, so longer bonds may be left out.", "A shallow level's depth isn't the hybrid's own, since the model takes its mass and permittivity from the study in r²SCAN.", "The remaining notes are on the crystal's structure and ground state.", "Without spin–orbit coupling, a narrow gap in r²SCAN+rVV10 of a compound of Sb, Te, Hg or Tl can be too wide as well as too narrow.", "With spin–orbit coupling a gap in r²SCAN+rVV10 is usually too narrow, so it needn't be nearer the real one than the gap without."], "structure": {"cell": {"a": 6.335, "c": 12.634}, "sites": [["In", "4a", 0, 0, 0], ["Al", "4b", 0, 0, 0.5], ["Sb", "8d", 0.271, 0.25, 0.125]], "relaxed_in": "r²SCAN+rVV10", "starting_structure": "a calculated one from the Alexandria database"}, "values": {"host_band_gap_eV": 1.42, "stable_charges": [1, 0], "transition_levels": [{"charges": "+1/0", "above_valence_band_eV": 1.42, "below_conduction_band_eV": 0.0, "kind": "shallow donor"}]}, "ground_state": {"method": "r²SCAN+rVV10", "program": "our DFT code", "energy_above_hull_meV_per_atom": 0, "magnetic_order": "none"}, "notes_on_the_results": {"notes": ["VASP then ran DD-RSH-CAM on three of the defect's structures and on the perfect cell, with the atoms held. Those are the states that were stable in r²SCAN or might become so, and the hybrid hasn't tested any other charge. The valence-band top is the perfect cell's highest level, moved by r²SCAN's step from its k-point to the true top, and the gap of 1.4 eV is DD-RSH-CAM's by our DFT code. These values leave out spin–orbit coupling, which narrows the ground state's gap by 0.20 eV. DD-RSH-CAM's share of exact exchange falls from 100% at short range to 8% at long range, which is the inverse of the crystal's electronic permittivity, and is half way between at 0.4 Å.", "As the Fermi level rises through the gap, the defect's charge goes from +1 to 0. (+1/0) is shallow: no deeper state of its electron was found, and a hydrogen-like model with a calculated band mass of 0.088 free-electron masses binds it by under 0.01 eV. No negative state was found to be stable in the gap (though the crossing (+1/−1) lies only 0.15 eV inside the conduction band).", "Counting from the valence-band top, the study from r²SCAN+rVV10's energies, in HSE06's gap of 1.3 eV, has (+1/−1) at 1.31 eV. That puts (+1/−1) 0.02 eV below HSE06's conduction-band bottom.", "At a charge of +1, it has 4 Sb at 2.62 Å, where Al had 4 Sb at 2.67 Å."]}, "run_times": {"this_property": ["Our DFT code, r²SCAN DFPT permittivity and Born charges with their ground state (8 atoms, 5×5×5 k-mesh, further k-points of its own for the field's response): 32 s on 16 vCPUs (AMD EPYC).", "Our DFT code, RPA@r²SCAN dielectric matrix at one q-point with its ground state (8 atoms, 4 k-points, 1,058 empty bands, 150 eV screening cutoff): 20 s on 16 vCPUs (AMD EPYC).", "Our DFT code, DD-RSH-CAM single point (8 atoms, 75 k-points): 44 s on 16 vCPUs (AMD EPYC).", "Our DFT code, DD-RSH-CAM's screened stand-in single point with band energies (8 atoms, 75 k-points, bands at 2 k-points): 54 s on 16 vCPUs (AMD EPYC).", "Our DFT code, r²SCAN single point, 2 runs (8 atoms): 6 s (36 k-points) and 11 s (147 k-points) on 4 vCPUs (AMD EPYC).", "Our DFT code, r²SCAN single point with band energies, 3 runs (8 atoms): from 6 s (36 k-points, bands at 7 k-points) to 11 s (36 k-points, bands at 39 k-points) on 4 vCPUs (AMD EPYC), summing to 26 s.", "Our DFT code, HSE06 single point with band energies (8 atoms, 75 k-points, bands at 2 k-points): 57 s on 16 vCPUs (AMD EPYC).", "Our DFT code, r²SCAN DFPT Γ-point phonons, permittivity and Born charges with their ground state (8 atoms, 5×5×5 k-mesh, further k-points of its own for the field's response): 41 s on 16 vCPUs (AMD EPYC).", "pydefect, finite-size charge corrections, 20 runs: 1 to 2 s each on 4 vCPUs (AMD EPYC), summing to 39 s.", "Its runs, timed or not, include those on the perfect crystal, and the semilocal search for the defect's structures."]}}